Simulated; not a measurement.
{"formula": "BaNiZnGa2", "space_group": "P4/mmm", "property": "plasma frequency and Fermi velocity", "method": {"name": "r²SCAN", "program": "The DFT code and BoltzTraP2 26.3.1", "known_error": "In our tests on 28 metals, its plasma frequencies missed the measured ones by 13% in the median and were mostly too high, most of all in the magnets Fe and FeSn, at 1.7 and 2.6 times the measured."}, "notes": ["BoltzTraP2 interpolated the bands from 1200 irreducible k-points. The sums over the Fermi surface are at 300 K, without spin–orbit coupling. The plasma frequency is Drude's, unscreened. All electrons are taken to have one mean free path λ, which isn't calculated. Correlations that make electrons heavier are left out."], "values": {"plasma_frequency_eV": 2.94, "rms_fermi_velocity_1e5_m_per_s": 4.41, "resistivity_times_mean_free_path_1e-16_ohm_m2": 27.8, "lowest_plasma_frequency_eV": 2.66, "highest_plasma_frequency_eV": 3.06, "resistivity_times_mean_free_path_along_best_axis_1e-16_ohm_m2": 25.5, "resistivity_times_mean_free_path_along_worst_axis_1e-16_ohm_m2": 33.9}, "structure": {"cell": {"a": 4.669, "c": 4.792}, "sites": [["Ba", "1a", 0, 0, 0], ["Ni", "1d", 0.5, 0.5, 0.5], ["Zn", "1c", 0.5, 0.5, 0], ["Ga", "2e", 0, 0.5, 0.5]], "relaxed_in": "r²SCAN", "starting_structure": "a calculated one from the Alexandria database"}, "ground_state": {"method": "r²SCAN", "program": "dft", "energy_above_hull_meV_per_atom": 125, "magnetic_order": "none"}, "notes_on_the_results": {"notes": ["The plasma frequency is 3.06 eV in the ab plane and 2.66 along c, with a root mean square of 2.94. On their own k-mesh, these sums have 0.35 states per eV and atom at the Fermi level.", "The resistivity times λ is 25.5 × 10⁻¹⁶ Ω m² in the ab plane and 33.9 along c, with a harmonic mean of 27.8."]}, "run_times": {"this_property": ["r²SCAN single point with band energies, 5 runs (5 atoms, 400 k-points): from 10 s (bands at 189 k-points) to 24 s (bands at 80 k-points) on 4 vCPUs, summing to 91 s.", "r²SCAN single point with band energies, 2 runs (5 atoms, 400 k-points): 5 s (bands at 448 k-points) and 12 s (bands at 1,200 k-points) on 16 vCPUs.", "BoltzTraP2, band interpolation and Boltzmann transport, 4 runs (5 atoms, 3 bands): from 4 s (80 irreducible k-points) to 11 s (1,200 irreducible k-points) on 4 vCPUs (Intel Xeon), summing to 24 s.", "Together these used 12 vCPU-minutes."]}}